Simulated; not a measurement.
{"formula": "Mg4ZnO5", "space_group": "C2/m", "property": "doping limits", "method": {"name": "r²SCAN supercells of the charged native defects, at one k-point, corrected for their size, and set against HSE06's band edges", "program": "VASP 6.6.1, with our DFT code for the band edges and the permittivity, and pydefect 0.10.1 for the correction", "known_error": "Where two crystals' limits differed by 0.75 eV or more, the one with the lower value had reached the higher measured carrier density in 26 of 26 p-type pairs, mostly against three oxides, and 36 of 47 n-type ones, and in wide gaps the limits can be too hopeful by 0.7 eV or more."}, "notes": ["The limits are from vacancies of Mg, Zn and O; interstitial Mg, Zn and O; the antisites O on Mg, O on Zn, Mg on O and Zn on O. Net charges are in brackets, with any spin. With its electrons paired, each is taken at its usual charges, or, if it has none, at growing charges of both signs, up to one that is too great for it, and beyond 4 only as far as its ions' full charges lead. Unpaired electrons are tried where one of those states has a level for them. A listed state needn't be the defect's stable one anywhere in the gap, and at a high charge may include carriers that the host traps beside it. The supercell has 100 atoms, and its images lie 9.9 Å apart. There, at one mean-value k-point, away from Γ, VASP relaxed 110 defect structures with PBEsol, and then, with r²SCAN, each defect's best at each charge that it held. A relaxation stops, often at its first step in the second functional, once it is predicted to gain under 4 meV more in the first or 8 meV in the second, and that gain is counted. One that runs out of steps may have up to 50 meV left. The size correction (after Kumagai and Oba) uses a static permittivity of 11.5 to 12.3 by axis.", "A limit is the Fermi level at which the first of these native defects costs nothing, and says nothing of whether a dopant dissolves or is shallow.", "The remaining notes are on the crystal's structure and ground state.", "The gap in r²SCAN is typically 20 to 30% too narrow, by our tests."], "caution": "Some of these results are doubtful; see the notes after them.", "structure": {"cell": {"a": 9.89, "b": 2.984, "c": 7.304, "beta": 119.53}, "sites": [["Mg", "4i", 0.2017, 0, 0.7996], ["Mg", "4i", 0.4016, 0, 0.602], ["Zn", "2a", 0, 0, 0], ["O", "2c", 0, 0, 0.5], ["O", "4i", 0.2013, 0, 0.303], ["O", "4i", 0.3974, 0, 0.1022]], "relaxed_in": "r²SCAN", "starting_structure": "a calculated one from the Alexandria database"}, "values": {"host_band_gap_eV": 5.4, "p_type_limit_above_valence_band_eV": 0.33, "n_type_limit_below_conduction_band_eV": 1.29, "growth_for_these_limits": "the best for each doping", "are_only_lower_bounds": true}, "ground_state": {"method": "r²SCAN", "program": "our DFT code", "energy_above_hull_meV_per_atom": 18, "magnetic_order": "none"}, "notes_on_the_results": {"notes": ["Aligned by the mean electrostatic potential, HSE06's valence-band top lies 0.93 eV below r²SCAN's, and its conduction-band bottom 0.14 eV above r²SCAN's, whose gap is 4.33 eV with the supercell's settings. The chemical potentials are bounded by the crystal's competing phases, calculated in our DFT code with r²SCAN at 0 K, and by O₂ at 1000 K and 1 bar, with free energies from CODATA and the NIST-JANAF tables. Any lower form of its own formula is ignored. These energies put the crystal 18 meV per atom above its competing phases of other formulas, which is within the functional's error, so it is taken as level with them, which narrows the chemical potentials' range or fixes them.", "p-type limit: 0.33 eV, counted from the valence-band top into the gap. With the Fermi level there, the O vacancy (2+) costs nothing. This is with chemical potentials, counted from the elements at 0 K, of −4.85 eV for Mg, −2.17 eV for Zn and −1.10 eV for O, in equilibrium with O₂ gas at 1000 K and 1 bar, solid MgO from the Materials Project and solid ZnO from the Materials Project.", "In that growth, with the Fermi level at the valence-band top, the formation energies, in the order in which the donors would pin it, are −0.66 eV for the O vacancy (2+), 2.67 eV for Mg on O (4+), 2.98 eV for Zn on O (4+), 3.52 eV for Zn on O (3+, spin 1/2), 2.36 eV for interstitial Zn (2+), 4.51 eV for Mg on O (3+, spin 1/2), 3.53 eV for interstitial Mg (2+), 1.88 eV for the O vacancy (+, spin 1/2), 4.84 eV for Zn on O (2+), 5.25 eV for O on Mg (2+), 5.32 eV for O on Zn (2+), 6.08 eV for Mg on O (2+), 6.21 eV for interstitial Zn (+, spin 1/2), 6.31 eV for O on Mg (+, spin 1/2), 7.64 eV for interstitial Mg (+, spin 1/2) and 8.79 eV for Zn on O (+, spin 1/2). Around the O vacancy (2+), its 4 nearest Mg (at first 2.10 Å away) move about 0.2 Å outwards, and its 2 nearest Zn (at first 2.14 Å away) move about 0.15 Å outwards.", "n-type limit: 1.29 eV, counted from the conduction-band bottom into the gap. With the Fermi level there, the Zn vacancy (2−) costs nothing. This is with chemical potentials, counted from the elements at 0 K, of −2.67 eV for Mg, 0.00 eV for Zn and −3.27 eV for O, in equilibrium with elemental Zn, solid MgO from the Materials Project and solid ZnO from the Materials Project.", "In that growth, with the Fermi level at the conduction-band bottom, the formation energies, in the order in which the acceptors would pin it, are −2.57 eV for the Zn vacancy (2−), −2.35 eV for the Mg vacancy (2−), 2.40 eV for O on Zn (4−), 2.56 eV for O on Mg (4−), 2.59 eV for O on Zn (3−, spin 1/2), 3.01 eV for O on Mg (3−, spin 1/2), 3.08 eV for O on Zn (2−), 3.27 eV for O on Mg (2−), 3.50 eV for interstitial O (2−), 10.57 eV for Zn on O (4−), 9.27 eV for Zn on O (3−, spin 1/2), 8.65 eV for Zn on O (2−, spin 1), 4.71 eV for interstitial O (−, spin 1/2), 6.35 eV for O on Zn (−, spin 1/2), 6.46 eV for O on Mg (−, spin 1/2), 14.42 eV for Mg on O (2−), 8.54 eV for Zn on O (−, spin 3/2) and 14.08 eV for Mg on O (−, spin 1/2). Where a defect costs more at a greater charge, by these energies it never takes that charge with the Fermi level in the gap. For a lower form of O on Zn (4−) and a lower form of Mg on O (2−) there is only a rough estimate from PBEsol, by which each would pin the Fermi level later. Around the Zn vacancy (2−), its 6 nearest O (at first 2.13 Å away) move about 0.1 Å outwards.", "HSE06 often falls short in a gap this wide. DD-RSH-CAM, a hybrid whose exact exchange follows the crystal's screening in r²SCAN, puts the band edges 7.3 eV apart, by our DFT code and without spin–orbit coupling. In oxides that is often 0.5 eV or more too wide. With its edges in place of HSE06's, the same defects would give a p-type limit of 1.80 eV and an n-type limit of 1.72 eV. In our tests on four oxides and nitrides, published n-type limits lay within about 0.2 eV of DD-RSH-CAM's, and three p-type ones between the two hybrids'.", "O on Mg (4+), O on Mg (3+), O on Zn (4+), O on Zn (+) and O on Zn (3+) are left out, since each doesn't hold that charge here, and takes electrons from the valence band or from distant atoms. Mg on O (4−) and Mg on O (3−) are left out, since each doesn't hold that charge here, and gives electrons to the conduction band or to distant atoms. Whether a defect holds a charge was tested only in PBEsol or r²SCAN, so a state that is left out might be held with the Fermi level between r²SCAN's band edge and HSE06's. The p-type limit lies beyond r²SCAN's own band edge, so such a state could pin the Fermi level sooner. A hole or an electron in a wide orbital that is made of a band's own states is taken to move with that band's edge from r²SCAN to HSE06. The formation energies above include that change, which is 0.93 eV for O on Mg (+, spin 1/2).", "A self-trapped hole in the perfect crystal, which isn't counted here, costs nothing with the Fermi level 0.56 eV above the valence-band top, so by this method it pins the Fermi level there first."]}, "run_times": {"this_property": ["Our DFT code, r²SCAN single point (10 atoms, 108 k-points): 5 s on 4 vCPUs (Intel Xeon 6975P-C).", "Our DFT code, HSE06 single point with band energies (10 atoms, 81 k-points, bands at 4 k-points): 25 s on 16 vCPUs (AMD EPYC).", "Our DFT code, r²SCAN single point with band energies (10 atoms, 225 k-points, bands at 4 k-points): 6 s on 4 vCPUs (AMD EPYC 9R45).", "Our DFT code, r²SCAN DFPT Γ-point phonons, permittivity and Born charges with their ground state (10 atoms, 108 k-points, further k-points of its own for the field's response): 68 s on 4 vCPUs (Intel Xeon Platinum 8488C).", "pydefect, finite-size charge corrections, 146 runs: 2 to 4 s each on 4 vCPUs, summing to 6.1 min.", "Our DFT code, r²SCAN DFPT permittivity and Born charges with their ground state (10 atoms, 108 k-points, further k-points of its own for the field's response): 9 s on 16 vCPUs (AMD EPYC).", "Our DFT code, RPA@r²SCAN dielectric matrix at one q-point with its ground state (10 atoms, 9 k-points, 842 empty bands, 150 eV screening cutoff): 15 s on 4 vCPUs (AMD EPYC).", "Our DFT code, DD-RSH-CAM single point (10 atoms, 81 k-points): 24 s on 16 vCPUs (AMD EPYC).", "Our DFT code, DD-RSH-CAM's screened stand-in single point with band energies (10 atoms, 81 k-points, bands at 4 k-points): 40 s on 16 vCPUs (AMD EPYC).", "Its runs, timed or not, include those on the perfect crystal, and any on an element, but not those behind its hull of competing phases."]}}